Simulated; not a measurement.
{"formula": "Nb4SnB2As", "space_group": "P-6m2", "property": "optical response and colour of a metal", "method": {"name": "r²SCAN", "program": "dft", "known_error": "In our tests on 21 metals, its reflectance near 633 nm missed the measured one by 4 percentage points in the median, but by 19 to 28 in copper, TiN and AuAl₂, and in an earlier test by 38 in VN."}, "notes": ["The spectrum is that of independent particles, without local fields or spin–orbit coupling. The free electrons' damping isn't calculated, but taken as 0.1 eV. The transitions between bands are smeared by 0.1 eV, and their lifetimes, which would smooth peaks and dips, are left out.", "A reflectance is a flat surface's at normal incidence, and the colour is that of its mirror reflection in daylight. They and ε are means over polarisations. The film is free-standing and has that mean ε, and the sunlight is AM1.5G. The sphere is far smaller than the wavelength, and a value for a range is a mean over photon energy. The dip is the lowest clear local minimum from 390 to 750 nm, and its place is only rough.", "The lowest plasmon is taken as the first energy at which ε₁ rises through zero with an ε₂ under 2, or under 5 if that zero is sharp. The strongest peak of energy loss can lie far higher. Over 8 eV ε₁ often grazes zero, so the plasmon can be many eV wide, and another zero could have counted. Its energy hasn't been tested against measurement.", "The remaining notes are on the crystal's structure and ground state.", "r²SCAN puts grey tin, the reference for Sn, about 0.1 eV per atom too far below white tin, the metal (against the real difference in Mehl et al., arXiv:2010.07168). So a metal's formation energy can be about 0.1 eV too high for each Sn atom, as our fit to measured intermetallics also finds, with a wide scatter. That changes its energy above the hull only where elemental Sn is a competing phase."], "values": {"unscreened_plasma_energy_of_free_electrons_eV": 3.44, "least_unscreened_plasma_energy_over_polarisations_eV": 3.36, "polarisation_of_plasmon_and_onset": "none, as they are those of the mean ε", "lowest_plasmon_eV": 19.82, "interband_onset_eV": null, "reflectance_percent": {"450 nm": 47, "550 nm": 47, "633 nm": 53, "650 nm": 53}, "permittivity_at_633_nm": {"ε1": 4.3, "ε2": 21}, "dip_in_reflectance": {"wavelength_nm": 400, "reflectance_percent": 45}, "interband_ε2": {"0.5 eV": 26, "0.75 eV": 30, "1 eV": 24, "1.25 eV": 30, "1.5 eV": 26, "2 eV": 19, "3 eV": 16, "5 eV": 15}, "colour_CIELAB": {"L*": 75, "a*": 3, "b*": 2, "C*": 3}, "sunlight_absorbed_by_an_opaque_piece_percent": 48, "daylight_through_a_10_nm_film_percent": 25, "width_of_hyperbolic_range_eV": 0.0, "absorption_of_a_small_sphere_in_water_um2_per_um3": {"400 to 700 nm": 11, "700 to 1350 nm": 4.1}, "mean_interband_ε2_from_800_to_2500_nm": 28}, "structure": {"cell": {"a": 3.352, "c": 12.902}, "sites": [["Nb", "2g", 0, 0, 0.3606], ["Nb", "2h", "1/3", "2/3", 0.1737], ["Sn", "1a", 0, 0, 0], ["B", "2i", "2/3", "1/3", 0.2651], ["As", "1d", "1/3", "2/3", 0.5]], "relaxed_in": "r²SCAN", "starting_structure": "a calculated one from the Open Quantum Materials Database"}, "ground_state": {"method": "r²SCAN", "program": "dft", "energy_above_hull_meV_per_atom": 42, "magnetic_order": "none"}, "notes_on_the_results": {"notes": ["The free electrons' plasma energy is 3.44 eV (3.5 across c and 3.4 along c). The mean ε₁ first rises through zero at 0.56 eV, but with an ε₂ of 34 that is too damped to count as a plasmon. The lowest zero that is sharp, or has little loss, is the plasmon at 19.82 eV.", "Up to 8 eV, the mean ε₂ of the transitions between bands has a local peak of 30 at 1.3 eV. It is already over 1 at 0.3 eV, the lowest energy that is looked at, so no onset is given. A clear window, in which it stays under 1 just above the plasmon, is looked for only where the plasmon lies under 5 eV.", "At 633 nm, by axis, ε is 9.5 + 20i across c and −6.0 + 22i along c. Depending on the polarisation, it reflects 49% across c and 61% along c, a contrast of 12 points.", "The absorption of a small sphere of it in water has no strong, clear peak between 0.5 and 5 eV, but rises to 36 μm² per μm³ by 5 eV. The sphere's plasmon needs ε₁ near −3.5 and a small ε₂.", "From 4.44 eV to 5.22 eV, ε₁ is negative for one polarisation and positive for another, and that is the widest of several such stretches. But to count as hyperbolic it has to be larger in size than ε₂ in both, and no such range is 0.05 eV wide. Within that stretch it comes nearest at 4.72 eV, where ε is −4.1 + 16i across c and 3.9 + 14i along c."]}, "run_times": {"this_property": ["r²SCAN single point with independent-particle optics (8 atoms, 676 k-points, 104 bands, k·p interpolation between the k-points): 58 s on 4 vCPUs (AMD EPYC)."]}}